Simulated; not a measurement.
{"formula": "CaC2", "space_group": "I4/mmm", "property": "point defect", "of": {"defect": "interstitial H"}, "method": {"name": "r²SCAN supercell at one k-point, searched from several starting structures in PBEsol, corrected for its size, and set against HSE06's band edges", "program": "VASP 6.6.1, with our DFT code for the band edges and the permittivity, and pydefect 0.10.1 for the correction", "known_error": "Hydrogen's levels were 0.07 eV from measured ones on average in eight semiconductors; formation energies were 0.5 eV off for Schottky and Frenkel pairs, nearly all in halides, and a like calculation of neutral oxygen vacancies was 0.8 eV off."}, "notes": ["Charges from +1 to −1 were calculated, in a supercell of 48 atoms whose images lie 10.0 Å apart. There, at one mean-value k-point, away from Γ, VASP relaxed eight defect structures with PBEsol, and then, with r²SCAN, the best at each charge that the defect held. A relaxation stops, often at its first step in the second functional, once it is predicted to gain under 4 meV more in the first or 8 meV in the second, and that gain is counted. One that runs out of steps may have up to 50 meV left. The size correction (after Kumagai and Oba) uses a static permittivity of 7.4 to 10.3 by axis.", "The remaining notes are on the crystal's structure and ground state.", "The gap in r²SCAN is typically 20 to 30% too narrow, by our tests."], "caution": "Some of these results are doubtful; see the notes after them.", "structure": {"cell": {"a": 3.866, "c": 6.393}, "sites": [["Ca", "2a", 0, 0, 0], ["C", "4e", 0, 0, 0.4021]], "relaxed_in": "r²SCAN", "starting_structure": "a calculated one from the Materials Project"}, "values": {"host_band_gap_eV": 2.61, "stable_charges": [1, 0], "transition_levels": [{"charges": "+1/0", "above_valence_band_eV": 2.54, "below_conduction_band_eV": 0.07, "kind": "shallow donor"}], "formation_energy_with_fermi_level_at_valence_band_top_eV": {"+1": -1.15, "0": 1.39, "-1": 4.62}, "formation_energy_with_fermi_level_in_mid_gap_eV": 0.15, "growth_for_these_energies": {"favours_the_defect": "most", "chemical_potentials_from_elements_at_0_K_eV": {"H": -0.71}, "in_equilibrium_with": ["H₂ gas at 1000 K and 1 bar"]}}, "ground_state": {"method": "r²SCAN", "program": "our DFT code", "energy_above_hull_meV_per_atom": 94, "magnetic_order": "none"}, "notes_on_the_results": {"notes": ["Aligned by the mean electrostatic potential, HSE06's valence-band top lies 0.65 eV below r²SCAN's, and its conduction-band bottom 0.29 eV above r²SCAN's, whose gap is 1.67 eV with the supercell's settings. Unless it is said below, a deep level stays put while those edges move, so its depth changes by that edge's shift.", "The level (+1/0) is shallow: no deeper state of its electron was found by a search that began in PBEsol, and a hydrogen-like model with a calculated band mass of 0.45 free-electron masses binds it by roughly 0.072 eV. No negative state was found to be stable in the gap (though the crossing (+1/−1) lies only 0.28 eV inside the conduction band).", "At a charge of +1, it has 1 C at 1.12 Å.", "At a charge of −1 it or the atoms near it can rearrange, but the best such structure that was found misses being stable by 0.63 eV where it comes nearest: it has 4 C at 2.32 to 2.35 Å and 4 Ca at 2.34 to 2.37 Å.", "H₂ is taken as no richer than at 1000 K and 1 bar, and all else is at 0 K. With the Fermi level less than 1.15 eV above the valence-band top its energy is below zero, so it would form until it had pushed the Fermi level back.", "Only the nearest neighbours are listed, so longer bonds may be left out. HSE06 often makes so wide a gap too narrow, by a few tenths of an eV or, in the widest, by over 2 eV, so levels may lie further from one edge or both than is given, and one just inside the true gap may be missed. The edges' error also passes into the formation energies of charged states, and of those with a shallow or localised carrier.", "Another form of this crystal is 4 meV per atom lower, so this one may be unstable to a distortion that this supercell can't hold."]}, "run_times": {"this_property": ["Our DFT code, r²SCAN single point (3 atoms, 200 k-points): 4 s on 4 vCPUs (AMD EPYC).", "Our DFT code, HSE06 single point with band energies (3 atoms, 6×6×6 k-mesh, bands at 3 k-points): 11 s on 16 vCPUs (AMD EPYC).", "Our DFT code, r²SCAN single point with band energies (3 atoms, 432 k-points, bands at 4 k-points): 4 s on 4 vCPUs (AMD EPYC).", "Our DFT code, r²SCAN DFPT Γ-point phonons, permittivity and Born charges with their ground state (3 atoms, 7×7×7 k-mesh, further k-points of its own for the field's response): 14 s on 4 vCPUs (AMD EPYC).", "pydefect, finite-size charge corrections, 8 runs: 2 to 3 s each on 4 vCPUs (AMD EPYC), summing to 20 s.", "Its runs, timed or not, include those on the perfect crystal, and any on an element, but not those behind its hull of competing phases."]}}